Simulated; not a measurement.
{"property": "charge levels of a point defect", "host": "quartz-type GeO₂", "formula": "GeO2", "space_group": "P3_121", "defect": "Mg on a site of Ge", "symbol": "Mg_Ge", "method": "The defects' values and the gaps are calculated by DFT, and not measured. The main ones are the hybrid HSE06's, with PBE0's and r²SCAN's beside them where those were obtained. The program is the DFT code, a plane-wave PAW code, at 420 eV, with one mean-value k-point in each supercell. In every functional the cell is held at r²SCAN's lattice, and the host's sites and the distances between them are r²SCAN's. At each charge r²SCAN relaxed many starts in the small cell (sites, bonds made or broken, spins and random moves), and the best of those in the main cell. HSE06 then relaxed the best few at the charges that might be stable, with further starts where a carrier might settle on one atom. PBE0, whose gap is wider, relaxed HSE06's lowest states again. Charged cells have Kumagai and Oba's correction (Phys. Rev. B 89, 195205), by our own code, with the static permittivity. Band edges are the perfect crystal's in the same functional, a hybrid's from a coarse mesh plus r²SCAN's change to a fine one, and they aren't shifted to the measured gap. As a check of the size, r²SCAN's lowest structures were relaxed again in the large cell. There is no spin–orbit coupling, dispersion term or vibrational energy. Each run's spin is collinear and fixed. Open shells with no net spin were tried only on dangling bonds in a covalent crystal, or where some moments had turned over by themselves. Holes on separate anions were mostly tried only with parallel spins, so their net spin is undecided.", "known_error": "Against 60 measured levels of pairs, most of them in Si and none a deep one in an oxide, this method's HSE06 missed by 0.09 eV on average and by at most 0.42, so close levels or spins may be in the wrong order, and 14 of the 60 came out metastable or at or beyond a band's edge. Against 18 measured binding energies HSE06 missed by 0.21 eV on average and by at most 0.74, nearly always binding too strongly. Other functionals' values weren't checked against measurements. Levels in wide-gap oxides and nitrides are probably less sure, since they move with the share of exact exchange. The large cell moved about 95% of r²SCAN's levels and bindings by 0.09 eV or less, though it tends to move a layered host's further. Searching 61 defects again, with three times the random moves, found a lower state in HSE06 for 5 of them, by 0.2 to 0.5 eV, and at 7 of 183 stable charges.", "definitions": "Each charge has the lowest sites, shape and spin that were found for it, so a level may join states on unlike sites. Levels are thermodynamic. Stable charges, structures and unlabelled values are HSE06's. A level at or just beyond an edge is of a localised state, and may lie inside the real gap, above all where HSE06's is too narrow. Another functional's values are for the same charges, from its own valence band, and may lie outside its own gap. They're left out where no such state was obtained in it, or its lowest isn't counted. A state isn't counted if a carrier has over 30% of its weight spread on the far half of the atoms, so shallow, hydrogen-like levels are missing, and such a donor or acceptor shows as charged across the gap. Nor is one in which the host breaks down at an extreme charge, by joining its anions with more holes than the parts bring or by further atoms leaving their sites, though most that have a milder charge's shape do count, as do most pairs with v_O at +2. Such states weren't searched in full. A state's energy is its cell's less the perfect cell's, with its electrons exchanged at the valence band's top and no reservoir for its atoms. Its nearest atoms are in Å from its middle. An atom's moment is the spin in its share of the cell, which can be a neighbour's dangling bond's. A small v is a vacancy.", "notes_with_values_in_HSE06_unless_they_name_another_method": ["Some of these results are doubtful; see the notes after them."], "band_gap_eV": {"HSE06": 5.47, "PBE0": 6.21, "r2SCAN": 4.22}, "stable_charges_in_HSE06": [2, 1, 0, -1, -2], "charge_transition_levels": [{"transition": "(+2/+1)", "above_valence_band_eV": {"HSE06": 0.68, "PBE0": 1.1, "r2SCAN": -0.84, "r2SCAN_in_the_large_cell": -0.87}, "below_conduction_band_in_HSE06_eV": 4.78}, {"transition": "(+1/0)", "above_valence_band_eV": {"HSE06": 0.72, "PBE0": 1.11, "r2SCAN": 0.85, "r2SCAN_in_the_large_cell": 0.83}, "below_conduction_band_in_HSE06_eV": 4.74}, {"transition": "(0/-1)", "above_valence_band_eV": {"HSE06": 2.44, "PBE0": 2.85, "r2SCAN": 1.19, "r2SCAN_in_the_large_cell": 1.21}, "below_conduction_band_in_HSE06_eV": 3.02}, {"transition": "(-1/-2)", "above_valence_band_eV": {"HSE06": 2.83, "PBE0": 3.22, "r2SCAN": 2.12, "r2SCAN_in_the_large_cell": 2.13}, "below_conduction_band_in_HSE06_eV": 2.64}], "states": [{"method": "HSE06", "charge": 2, "stable_for_fermi_levels_eV": [0.0, 0.68], "net_spin_μB": 4, "structure": "One Mg lies between the sites, with 5 O at 1.99 to 2.24 Å. A 4-fold site of Ge is empty, 1.82 Å from the Mg. Its largest moments, in μB, are 1.04 on O, 0.94 on O, 0.93 on O and 0.90 on O.", "energy_eV": {"HSE06": 2373.722}, "of_which_Kumagai_Oba_correction_eV": 0.941, "nearest_atoms": ["Mg 0.21 0.67 -0.58", "O -0.21 -1.61 1.94", "O -1.01 -1.02 -0.97", "O -0.88 0.90 1.11", "O 1.63 -0.57 0.07", "O -0.89 1.78 -1.83", "O 1.17 2.70 -0.61"], "next_state_found": {"method": "HSE06", "higher_by_eV": {"HSE06": 0.01}, "net_spin_μB": 0, "structure": "One Mg lies between the sites, with 5 O at 2.00 to 2.23 Å. A 4-fold site of Ge is empty, 1.82 Å from the Mg. Its largest moments, in μB, are 0.98 on O, -0.94 on O, -0.92 on O and 0.90 on O. With opposed moments it may be a broken-symmetry stand-in, in which case the true spin state and the gaps to other spins may differ."}}, {"method": "HSE06", "charge": 1, "stable_for_fermi_levels_eV": [0.68, 0.72], "net_spin_μB": 3, "structure": "One Mg lies on a 4-fold site of Ge, with 4 O at 1.90 to 1.97 Å. Its largest moments, in μB, are 0.92 on O, 0.92 on O, 0.50 on O and 0.49 on O.", "energy_eV": {"HSE06": 2374.404}, "of_which_Kumagai_Oba_correction_eV": 0.207, "nearest_atoms": ["Mg 0.00 0.00 0.00", "O -0.32 -1.28 1.36", "O -0.98 -0.88 -1.37", "O 1.79 0.27 -0.77", "O -0.68 1.69 0.75"], "next_state_found": {"method": "HSE06", "higher_by_eV": {"HSE06": 0.01}, "net_spin_μB": 1, "structure": "One Mg lies on a 4-fold site of Ge, with 4 O at 1.90 to 1.97 Å. Its largest moments, in μB, are 0.92 on O, -0.92 on O, 0.50 on O and 0.47 on O. With opposed moments it may be a broken-symmetry stand-in, in which case the true spin state and the gaps to other spins may differ."}}, {"method": "HSE06", "charge": 0, "stable_for_fermi_levels_eV": [0.72, 2.44], "net_spin_μB": 0, "structure": "One O lies between the sites, with 2 Ge at 1.75 to 1.79 Å. One O lies between the sites, with 1 O at 1.43 Å, 1 Ge at 1.82 Å and 1 Mg at 2.12 Å. One Mg lies between the sites, with 4 O at 1.87 to 2.21 Å. A 4-fold site of Ge is empty, 2.97 Å from the O, 1.33 Å from the O and 1.19 Å from the Mg. A 2-fold site of O is empty, 1.30 Å from the O, 1.52 Å from the O and 1.54 Å from the Mg. A 2-fold site of O is empty, 1.58 Å from the O, 3.84 Å from the O and 4.13 Å from the Mg.", "energy_eV": {"HSE06": 2375.129}, "of_which_Kumagai_Oba_correction_eV": 0, "nearest_atoms": ["O -0.70 1.06 0.09", "O 0.66 -1.10 0.78", "Mg 0.82 -0.50 -1.25", "O 0.28 -2.46 1.00", "Ge -1.43 2.56 -0.55", "Ge -0.48 0.09 1.53", "O -0.01 -1.95 -2.09", "O 2.66 -0.84 -1.16", "O -2.08 3.69 0.55", "O 0.24 0.95 -2.81"], "next_state_found": {"method": "HSE06", "higher_by_eV": {"HSE06": 0.08}, "net_spin_μB": 0, "structure": "One O lies between the sites, with 1 O at 1.45 Å, 1 Ge at 1.82 Å and 1 Mg at 2.42 Å. One Mg lies between the sites, with 5 O at 1.83 to 2.42 Å. A 4-fold site of Ge is empty, 1.17 Å from the O and 1.29 Å from the Mg. A 2-fold site of O is empty, 1.03 Å from the O and 3.01 Å from the Mg. The two empty sites are 1.75 Å apart. Those two atoms are 2.42 Å apart."}}, {"method": "HSE06", "charge": -1, "stable_for_fermi_levels_eV": [2.44, 2.83], "net_spin_μB": 1, "structure": "One Mg lies 0.38 Å from a 4-fold site of Ge, with 4 O at 1.87 to 1.96 Å. Its largest moments, in μB, are 0.49 on O and 0.48 on O.", "energy_eV": {"HSE06": 2377.572}, "of_which_Kumagai_Oba_correction_eV": 0.321, "nearest_atoms": ["Mg 0.00 0.00 0.00", "O -0.92 1.52 -0.56", "O -0.93 -1.53 0.54", "O 1.45 0.31 1.28", "O 1.46 -0.32 -1.28"]}, {"method": "HSE06", "charge": -2, "stable_for_fermi_levels_eV": [2.83, 5.47], "net_spin_μB": 0, "structure": "One Mg lies on a 4-fold site of Ge, with 4 O at 1.91 to 1.93 Å.", "energy_eV": {"HSE06": 2380.404}, "of_which_Kumagai_Oba_correction_eV": 1.196, "nearest_atoms": ["Mg 0.00 0.00 0.00", "O -0.72 1.70 0.49", "O 1.84 0.22 -0.49", "O -0.85 -0.83 -1.52", "O -0.30 -1.13 1.53"]}], "search": {"charges_tried": [-4, -3, -2, -1, 0, 1, 2], "r2SCAN_relaxations_in_the_small_cell": 398, "r2SCAN_relaxations_in_the_main_cell": 40, "HSE06_relaxations": 26}, "host_crystal": {"lattice": "relaxed in r²SCAN", "primitive_cell_Å": ["4.9865 0.0000 0.0000", "-2.4932 4.3184 0.0000", "0.0000 0.0000 5.6772"], "atoms_Å": ["Ge 2.2495 0.0000 1.8924", "Ge -1.1247 1.9481 3.7848", "Ge 1.3685 2.3703 0.0000", "O -1.2737 3.0090 2.4028", "O 0.5242 1.7109 4.2952", "O 0.7495 3.9169 0.5104", "O 3.2427 0.4015 3.2744", "O 1.2196 1.3094 1.3820", "O 3.0174 2.6075 5.1668"], "static_permittivity_in_r2SCAN_xx_yy_zz": [5.9, 5.9, 6.0], "supercells": {"small": {"atoms": 72, "nearest_image_Å": 10.3}, "main": {"atoms": 126, "nearest_image_Å": 12.4, "matrix": [[0, 1, -2], [2, -1, 0], [-3, -2, 0]], "k_point": [0.23, 0.353, -0.208]}, "large": {"atoms": 270, "nearest_image_Å": 16}}}, "notes_on_the_results": {"notes_with_values_in_HSE06_unless_they_name_another_method": ["Mg_Ge(+2) has another spin within 0.1 eV, so its spin is undecided.", "Mg_Ge(+1) has another spin within 0.1 eV, so its spin is undecided.", "Mg_Ge(0) has more of the host's atoms off their sites than at -2, so its further carriers may be held by the rearranged host as much as by the defect.", "Mg_Ge(+1) has a state in which atoms of the host have joined or left their sites to take the further holes, which isn't counted. It would lie under the less positive charges for a Fermi level below 1.59 eV. The state that is given lies 0.86 eV above it.", "Mg_Ge(+2) has a state in which atoms of the host have joined or left their sites to take the further holes, which isn't counted. It would lie under the less positive charges for a Fermi level below 1.80 eV. The state that is given lies 2.19 eV above it.", "In HSE06 the host traps a hole by itself, 0.03 eV from the band's edge, so a further one that a defect holds no more than 0.05 eV deeper isn't counted."]}, "run_times": ["search of many r²SCAN relaxations, four at a time, in the small cell, 7 runs (72 atoms): 367 to 3,597 s each on 16 vCPUs (AMD EPYC).", "r²SCAN relaxation, in the main cell, 41 runs: 32 to 485 s each on 8 vCPUs (AMD EPYC).", "HSE06 band edges, in the primitive cell (9 atoms): 16 s on 32 vCPUs (AMD EPYC).", "r²SCAN band edges, in the primitive cell, 2 runs (9 atoms): 5 to 15 s each on 32 vCPUs (AMD EPYC).", "HSE06 relaxation, in the main cell, 27 runs: 5 to 31 s each on one H100.", "r²SCAN relaxation, in the large cell, 6 runs: 4 to 13 s each on one H100.", "PBE0 relaxation, in the main cell, 6 runs: 5 to 13 s each on one H100.", "PBE0 band edges, in the primitive cell (9 atoms): 15 s on 32 vCPUs (AMD EPYC)."]}